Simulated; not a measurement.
{"formula": "MnZrTiSe4", "space_group": "Cm", "property": "magnetic ground state among collinear orders", "method": {"name": "r²SCAN", "program": "dft", "known_error": "On metals of V to Ni other than oxides and halides in our tests, it told rightly whether a magnet has a net moment or is an antiferromagnet in 82 of 96, made strong magnets' net moments 14% too large on average, and gave moments to 13 of 22 that have no magnetic order. Its competing phases and elements may have used any of our builds. Put on one zero, their energies agreed within 0.13 meV per atom in nine of ten, but about one magnetic run in fifty ended in another state."}, "notes": ["The moments are spins alone, and a site's is that within a sphere whose radius is about 0.4 of its atom's shortest bond.", "A label such as Se1 counts that element's sites, in the structure's order.", "Moments that are too large can reverse the polarisation's sign, as they do in iron.", "In our tests r²SCAN made most magnetic metals' net moments too large, a few by over half. A weak moment can be several times too large, and even a large one may not be real.", "Without a U, r²SCAN can turn an insulating sulfide or selenide with moments into a metal, as r²SCAN did GaV₄S₈ in our tests, though most such metals had no gap in HSE06 either."], "caution": "Some of these results are doubtful; see the notes after them.", "values": {"magnetic_order": "ferrimagnetic", "kind_of_order_is_decided_in_this_method": false, "net_moment_μB_per_formula_unit": 3.01, "magnetisation_T": 0.23, "site_moments_μB": {"Mn": 4.22, "Zr": -0.21, "Ti": -0.96, "Se1": 0.04, "Se2": 0.05, "Se3": 0.04}, "spin_polarisation_at_fermi_level_percent": -88, "list_of_orders": [{"order": "parallel spins on Mn with Ti opposed", "energy_meV_per_magnetic_atom": 0}, {"order": "spins opposed in none of the Mn–Mn pairs at 3.74 Å, all at 6.51 Å and all at 7.26 Å", "energy_meV_per_magnetic_atom": 3.5}, {"order": "spins opposed in half of the Mn–Mn pairs at 3.74 Å, none at 6.51 Å and 1/4 at 7.26 Å", "energy_meV_per_magnetic_atom": 18.5}, {"order": "spins opposed in half of the Mn–Mn pairs at 3.74 Å, all at 6.51 Å and 1/4 at 7.26 Å", "energy_meV_per_magnetic_atom": 28}, {"order": "spins opposed in all of the Mn–Mn pairs at 3.74 Å, none at 6.51 Å and half at 7.26 Å", "energy_meV_per_magnetic_atom": 33}]}, "structure": {"cell": {"a": 14.024, "b": 3.741, "c": 6.51, "beta": 117.08}, "sites": [["Mn", "2a", 0, 0, 0], ["Zr", "2a", 0.257, 0, 0.2795], ["Ti", "2a", 0.7477, 0, 0.714], ["Se", "2a", 0.1196, 0, 0.4541], ["Se", "2a", 0.3675, 0, 0.0163], ["Se", "2a", 0.6325, 0, 0.9586], ["Se", "2a", 0.8879, 0, 0.5491]], "relaxed_in": "r²SCAN", "starting_structure": "a calculated one from the Open Quantum Materials Database"}, "ground_state": {"method": "r²SCAN", "program": "dft", "energy_above_hull_meV_per_atom": 7}, "notes_on_the_results": {"notes": ["By their coarse meshes of k-points, the list's energies can be several meV off.", "The polarisation is averaged over about 0.1 eV, and is negative since it favours the minority spin.", "The magnetic order is undecided, since the lowest states are too close to rank with confidence. One of them has opposed spins and no net moment, and the values are for another. Spins are opposed in all of the Mn–Ti pairs at 3.16 Å and in none of the Mn–Mn pairs at 3.74 Å.", "This is the lowest state found from nine collinear starts. The list's distances and energies, per Mn or Ti atom, are from rougher runs with fewer k-points, on the structure relaxed from parallel spins. With the two compared states relaxed and with the full k-points, the best other state whose large spins aren't parallel lies 2.9 meV per Mn or Ti atom higher. The list leaves out further states, from +30 up.", "By our own fit to the orders' energies, the couplings compete. So a non-collinear order, which this search leaves out, may be lower.", "It isn't a half-metal: the majority spin has a gap of 0.54 eV, but the Fermi level lies 0.07 eV above it."]}}